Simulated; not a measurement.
{"step": "H in the O vacancy → the vacancy + H on a nearby anion, in a cell of charge +1", "site": "a vacancy of O", "place": "1.5 Å into the amorphous SiO₂ from interface 1, amorphous ZrO₂ under amorphous SiO₂", "stack": "amorphous ZrO₂ on amorphous SiO₂", "series": ["the step H in the O vacancy → the vacancy + H on a nearby anion, in a cell of charge +1, at the O vacancy of amorphous SiO₂ in a stack of amorphous ZrO₂ on amorphous SiO₂, by its depth at interface 1, amorphous ZrO₂ under amorphous SiO₂", "H in the O vacancy → the vacancy + H on a nearby anion, in a cell of charge +1, at the vacancy that O44 leaves in a stack of amorphous HfO₂ on amorphous SiO₂, and in stacks of the same bonding, by the share of Zr among Hf and Zr"], "model": "The clean cell has 225 atoms and is 11.0 × 11.0 Å in the plane. It repeats 12 Å of amorphous ZrO₂ and 12 Å of amorphous SiO₂, with no vacuum. The periodic stack has 12 Å of amorphous ZrO₂ and 12 Å of amorphous SiO₂, with two abrupt interfaces and no hydrogen. Both glasses were melted and quenched together, with walls to keep their cations from mixing, on the learned potential NEP89, and then annealed on the learned potential PET-MAD, while a restraint kept the layers from polarising along the normal. This one was chosen from 12 that r²SCAN relaxed, by their energies, gaps, built-in fields and odd coordinations. It was made with Hf, of which Zr then replaced all. r²SCAN aged it by keeping whichever of 483 local disturbances lowered it, and relaxed its atoms and its period at a fixed area. It is one model of many possible local structures.", "method": "Plane-wave PAW DFT in our DFT code, with waves that fade out about a cutoff of 510 eV and end at 561, the one k-point (¼, ¼, ¼) and 0.01 eV of Gaussian smearing. A model of springs sketched routes for this step, with its possible partners and the sides from which they meet. A learned potential followed those, and proposed 4 routes. The meta-GGA r²SCAN took a single point at each one's top, and relaxed the ends of the lowest 3, with all atoms free in a fixed lattice. It ran a climbing-image nudged elastic band of five inner images on 1 of them. The screened hybrid HSE06 then relaxed that route's ends and band again. The values in the double range-separated hybrid HISS are single points on HSE06's structures. A charge's periodic images are removed by this study's own solution of Komsa and Pasquarello's model for layered dielectrics. A band edge is the bulk's in the same functional, lined up by the potential in its layer. Every functional's start, top and end were solved with a search for lower electronic states. This is one step at one site of one model, and another mechanism can be lower. The energies have no vibrations, tunnelling or temperature.", "known_errors": "Against 10 measured activation energies of H₂'s reaction with dangling bonds and of the H's loss, with zero-point terms, HSE06 was 0.35 eV off on average (16% of their size). That missed our marks, but beat predicting no change between like cases. The others' mean misses were: HISS 0.36 eV (17%), r²SCAN 0.39 eV (18%). At the Si and Ge of a channel, its barriers counted from H₂ in the gas were on average 0.33 eV too low (21%), and its energies to free an H atom 0.48 eV too high (18%). Some of the measured barriers count from H₂ dissolved in the oxide, which could move that first error by 0.1 eV (6%) either way. Those are all in Si, SiGe, SiC or SiO₂, and no other material's, passivant's or step's energy was checked. In 162 cases drawn at random, a wider search from another seed found a top over 0.1 eV lower in r²SCAN for 11, by up to 1.05 eV (65% of its barrier). In 124 cases, VASP's r²SCAN barrier on the same structures differed by 0.01 eV on average (0.9%).", "notes": ["In HSE06 and r²SCAN an atom over 5 Å away moves by over 0.4 Å between the ends, so the energies may include a change in the stack itself."], "conventions": "The reaction energy is the end's less the start's. Each is this route's own local minimum, with the reactants or the products side by side, and their lowest form can lie well under it. Atoms keep their numbers in the clean stack, but for added ones and the site's own H, which follow those, and z runs across the layers. Each near atom is given in one periodic image, so a bond may cross the cell's edge. An IAO charge is an atom's charge in our DFT code's intrinsic atomic orbitals. This thin cell's gap is wider than the bulk's, so it can hold a carrier on atoms that it would leave in a thick layer.", "bonds_in_HSE06": {"broken": ["Zr36–H226", "Si154–H226"], "formed": ["Zr40–O207", "O162–H226"]}, "barrier_eV": {"HSE06": 2.52, "HISS": 2.75, "r²SCAN": 2.51}, "reverse_barrier_eV": {"HSE06": 0.46, "HISS": 0.51, "r²SCAN": 0.43}, "reaction_energy_eV": {"HSE06": 2.06, "HISS": 2.24, "r²SCAN": 2.08}, "agreement_of_the_functionals": {"spread_of_the_barrier": "0.24 eV, or 10% of HSE06's barrier", "all_give_the_reaction_energy_one_sign": true}, "paths": {"HSE06": {"distance_along_it_angstrom": [0.0, 1.2, 2.56, 3.66, 4.91, 6.21, 7.19], "uncorrected_energy_eV": [0.0, 1.07, 1.64, 1.59, 1.7, 2.54, 2.07], "lengths_angstrom": {"Zr36–H226": [2.3, 2.06, 2.55, 2.61, 2.58, 2.2, 2.68], "Zr40–O207": [3.13, 3.26, 3.07, 2.84, 2.66, 2.53, 2.48], "Si154–H226": [1.49, 1.6, 2.66, 2.58, 2.68, 2.3, 2.28], "O162–H226": [2.45, 2.38, 3.13, 2.9, 2.46, 1.22, 0.97]}}, "r²SCAN": {"distance_along_it_angstrom": [0.0, 1.29, 3.12, 4.04, 5.04, 6.49, 7.44], "uncorrected_energy_eV": [0.0, 1.34, 1.71, 1.67, 1.74, 2.52, 2.09], "lengths_angstrom": {"Zr36–H226": [2.31, 2.05, 2.63, 2.62, 2.61, 2.22, 2.68], "Zr40–O207": [3.05, 3.18, 2.8, 2.68, 2.56, 2.46, 2.41], "Si154–H226": [1.49, 1.65, 2.77, 2.57, 2.65, 2.31, 2.27], "O162–H226": [2.45, 2.38, 3.21, 2.85, 2.54, 1.23, 0.98]}}}, "hydrogen's_vibrations_in_r²SCAN": {"moving_atoms_with_all_others_held": ["H226"], "harmonic_modes_per_cm": {"start": [889, 1064, 2118], "top": ["1133i", 1253, 1606], "end": [663, 1029, 3505]}, "zero_point_energy_to_add_eV": {"barrier": {"H": -0.075, "D": -0.053}, "reverse_barrier": {"H": -0.145, "D": -0.103}, "reaction_energy": {"H": 0.07, "D": 0.049}}}, "rates": {"about": "Estimates as (kT/h) exp(−barrier/kT), with any zero-point term above, and with no entropy or tunnelling. They are for atoms that already lie as at that end, so the supply of a reactant isn't in them. A barrier under 0.15 eV has none, nor has a path with no top between its ends, or an end that is held or that lies over a dip. The isotope ratio is from the harmonic partition functions of the modes above. An error of 0.1 eV is a factor of 18 at 125 °C, and of 6 at 400 °C.", "forward at 125 °C": {"log10_per_second": {"HSE06": -18.0, "HISS": -20.9, "r²SCAN": -17.9}, "spread_in_decades": 3.0, "rate_over_that_with_D_for_every_moving_H": 2.0}, "forward at 400 °C": {"log10_per_second": {"HSE06": -5.2, "HISS": -6.9, "r²SCAN": -5.1}, "spread_in_decades": 1.8, "rate_over_that_with_D_for_every_moving_H": 1.7}, "reverse at 125 °C": {"log10_per_second": {"HSE06": 8.9, "HISS": 8.3, "r²SCAN": 9.3}, "spread_in_decades": 1.0, "rate_over_that_with_D_for_every_moving_H": 3.9}, "reverse at 400 °C": {"log10_per_second": {"HSE06": 10.8, "HISS": 10.4, "r²SCAN": 11.0}, "spread_in_decades": 0.6, "rate_over_that_with_D_for_every_moving_H": 2.4}}, "electrons_in_HSE06": {"gap of amorphous ZrO₂, eV": 5.06, "start": {"iao_charges": {"H226": -0.18, "Si154": 1.59, "Zr36": 1.57, "O162": -0.88}}, "top": {"iao_charges": {"H226": 0.38, "Si154": 1.08, "Zr36": 1.46, "O162": -0.82}, "localised orbitals over the valence edge of amorphous ZrO₂": [{"eV": 1.56, "spin": "both", "filling": 1.0, "largest_shares": {"Si154": 0.46, "Zr36": 0.16, "O162": 0.07}}]}, "end": {"iao_charges": {"H226": 0.41, "Si154": 1.07, "Zr36": 1.46, "O162": -0.77}, "localised orbitals over the valence edge of amorphous ZrO₂": [{"eV": 1.26, "spin": "both", "filling": 1.0, "largest_shares": {"Si154": 0.48, "Zr36": 0.14}}]}}, "ends_in_HSE06": {"start": [{"atom": "H226", "bonds_angstrom": {"Si154": 1.493, "Zr36": 2.302}, "bond_angles_degrees": [96.6]}, {"atom": "Si154", "bonds_angstrom": {"H226": 1.493, "O206": 1.576, "O197": 1.588, "O162": 1.63}, "bond_angles_degrees": [103.5, 103.9, 109.5, 112.9, 113.0, 113.5]}, {"atom": "Zr36", "bonds_angstrom": {"O210": 1.926, "O207": 2.019, "O177": 2.027, "O114": 2.061, "O162": 2.257, "H226": 2.302}}, {"atom": "O162", "bonds_angstrom": {"Si154": 1.63, "Zr24": 2.138, "Zr36": 2.257}, "bond_angles_degrees": [94.5, 130.0, 135.3]}], "end": [{"atom": "H226", "bonds_angstrom": {"O162": 0.972}}, {"atom": "Si154", "bonds_angstrom": {"O206": 1.613, "O197": 1.63, "O162": 1.87, "Zr36": 2.723}, "bond_angles_degrees": [60.2, 97.0, 97.9, 107.0, 120.4, 128.8]}, {"atom": "Zr36", "bonds_angstrom": {"O210": 1.931, "O177": 2.022, "O207": 2.108, "O114": 2.118, "O162": 2.419, "Si154": 2.723}}, {"atom": "O162", "bonds_angstrom": {"H226": 0.972, "Si154": 1.87, "Zr24": 2.288, "Zr36": 2.419}, "bond_angles_degrees": [77.6, 94.7, 95.0, 101.7, 136.2, 140.9]}]}, "near_atoms_in_HSE06_angstrom": {"start": {"H226": [-0.93, 0.63, 2.22], "O162": [1.03, 0.92, 0.78], "O210": [-1.59, -0.01, -0.32], "Zr36": [-0.99, 1.74, 0.2], "Si154": [0.54, 0.37, 2.23], "O206": [0.64, -1.2, 2.35], "O114": [0.13, 2.64, -1.27], "O80": [2.07, 0.35, -2.09], "Zr24": [2.92, 0.7, -0.21], "O191": [2.56, -1.38, -0.33], "O79": [-0.34, -0.52, -2.85], "O207": [-0.66, 3.0, 1.75], "O197": [1.31, 1.13, 3.38], "O164": [1.57, -3.33, 1.34], "O222": [2.71, 2.68, -0.61], "Si129": [0.93, -2.73, 2.71], "Si153": [2.85, -2.69, 0.57], "Zr40": [1.41, 4.2, -0.28], "O72": [4.13, 0.6, 1.32], "O179": [-4.43, 1.41, 0.88], "Si136": [-1.3, 3.46, 3.17], "O88": [-2.88, 3.07, 3.11], "Si151": [1.99, 0.91, 4.84], "O173": [-0.77, 2.79, 4.52], "O110": [-1.08, 0.3, 5.37], "O217": [1.78, -0.59, 5.29]}, "top, those over 0.1 Å from the start": {"H226": [0.0, 0.0, 0.0], "O162": [0.85, 0.59, 0.65], "O210": [-1.17, -0.07, -0.43], "Zr36": [-1.21, 1.81, 0.35], "Si154": [0.12, 0.43, 2.26], "O206": [0.14, -1.17, 2.46], "O114": [-0.02, 2.62, -1.19], "O207": [-0.37, 3.24, 1.55], "O197": [1.31, 1.01, 3.23], "O164": [1.48, -3.14, 1.37], "O222": [2.6, 2.65, -0.52], "Si129": [0.79, -2.59, 2.76], "Zr40": [1.26, 4.15, -0.16], "Si136": [-1.19, 3.51, 2.97], "O88": [-2.76, 3.07, 2.73], "Si151": [1.96, 0.95, 4.71], "O173": [-0.79, 2.79, 4.34], "O217": [1.72, -0.48, 5.39]}, "end, those over 0.1 Å from the start": {"H226": [0.69, -0.21, 0.24], "O162": [0.94, 0.62, 0.69], "O210": [-1.5, -0.05, -0.42], "Zr36": [-1.18, 1.71, 0.29], "Si154": [0.07, 0.43, 2.34], "O206": [0.11, -1.18, 2.39], "O114": [0.01, 2.57, -1.24], "Zr24": [3.04, 0.7, -0.22], "O207": [-0.35, 3.21, 1.52], "O197": [1.29, 0.96, 3.29], "O164": [1.48, -3.16, 1.4], "O222": [2.6, 2.64, -0.5], "Si129": [0.77, -2.59, 2.76], "Zr40": [1.24, 4.13, -0.14], "O72": [4.23, 0.65, 1.33], "O179": [-4.31, 1.37, 0.8], "Si136": [-1.18, 3.5, 2.93], "O88": [-2.76, 3.07, 2.72], "O173": [-0.77, 2.8, 4.3], "O110": [-1.04, 0.38, 5.31], "O217": [1.73, -0.45, 5.48]}}, "run_times": ["r²SCAN relaxation in our DFT code (225 atoms): 62 s on 16 vCPUs (AMD EPYC).", "r²SCAN single point with a search for lower states in our DFT code, 4 runs (225 atoms): 164 to 493 s each on 16 vCPUs (AMD EPYC, Intel Xeon 6975P-C).", "sketches of the reaction's routes from a model of springs: 5 s on 2 vCPUs (AMD EPYC).", "searches for saddles and their ends with a learned potential, and not DFT (225 atoms): 46 s on one shared H100.", "r²SCAN single point in our DFT code, 4 runs (225 atoms): 30 to 118 s each on 16 vCPUs (AMD EPYC, Intel Xeon).", "r²SCAN relaxation of a reaction's end in our DFT code, 6 runs (225 atoms): 112 to 294 s each on 16 vCPUs (AMD EPYC, Intel Xeon).", "r²SCAN elastic band in our DFT code (225 atoms): 1,251 s on 16 vCPUs (Intel Xeon).", "HSE06 relaxation in our DFT code (225 atoms): 460 s on 16 vCPUs (AMD EPYC).", "HSE06 single point with a search for lower states in our DFT code (225 atoms): 636 s on 32 vCPUs (AMD EPYC).", "HSE06 relaxation of a reaction's end in our DFT code (225 atoms): 956 s on 16 vCPUs (Intel Xeon).", "HSE06 relaxation of a reaction's end in our DFT code (225 atoms): 19 s on one H100.", "HSE06 elastic band in our DFT code (225 atoms): 100 s on one H100.", "HSE06 single point with a search for lower states in our DFT code, 3 runs (225 atoms): 38 to 43 s each on one H100.", "HISS single point with a search for lower states in our DFT code, 3 runs (225 atoms): 57 to 67 s each on one H100.", "HISS single point with a search for lower states in our DFT code (225 atoms): 663 s on 32 vCPUs (AMD EPYC).", "r²SCAN displacements of hydrogen in our DFT code, 3 runs (225 atoms): 240 to 325 s each on 16 vCPUs (AMD EPYC, Intel Xeon 6975P-C)."]}